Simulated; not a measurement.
{"formula": "YCoGa", "space_group": "C2/m", "property": "orbital make-up of the electronic states", "method": {"name": "r²SCAN, with Löwdin's projections of the states", "program": "our DFT code", "known_error": "In our tests on 61 crystals, our DFT code and VASP agreed within 0.05 eV on a centre and 1 point on a share nine times in ten, but another choice of orbitals often changes a share by 10 to 60% of itself, and typically moves a centre by 0.1 eV, or by 0.3 for an early metal's d and 0.7 for a metal's p."}, "notes": ["Our DFT code projects the states on free atoms' orbitals, made orthogonal by Löwdin's method, and our own script averages over energy, so counts and shares are approximate.", "A shell's centre is the mean energy of the middle 80% of its filled states, over all its element's atoms, and its marks are the means around their 10% and 90% points. Its count includes its share of the bonds, so a formally empty shell has one too.", "Energies are from the Fermi level, and states are counted down to −12 eV, or −17 for Y 4d, Ga 4s and Ga 4p. A shell may have gaps between its marks, so its centre is a mean and needn't be a level. Weight in a distant band can pull a mark far out, and the centre too.", "Densities of states are of both spins, and are converged to about 5%, except beside narrow peaks and in dips. Those at the Fermi level are averaged over about 0.1 eV, so beside a steep edge they take in its tail.", "The rest of the states lies in shells that aren't named, such as most elements' outer s, or in no orbital, as between the atoms. Most metals' empty p shells aren't projected on, so their neighbours' counts and shares take in part of that weight.", "The d shell of Y is wide enough to take in part of the neighbours' states, so its weight in the filled states and at the Fermi level can be too high.", "The remaining notes are on the crystal's structure and ground state.", "r²SCAN puts the magnetic metals Cr, Fe and Co too low in energy beside many of their compounds, so one that has been made can seem unstable, most of all where that element is among its competing phases.", "r²SCAN can give a metal moments that are too large, or that the real one lacks, and can choose the wrong order."], "caution": "The crystal's structure or ground state is in some doubt; see the notes after the results.", "values": {"filled_shells": {"Y 4d": {"electrons_per_atom": 2.1, "centre_eV": -2.25, "lower_mark_eV": -6.0, "upper_mark_eV": -0.4}, "Co 3d": {"electrons_per_atom": 7.8, "centre_eV": -2.2, "lower_mark_eV": -3.7, "upper_mark_eV": -0.9}, "Ga 4s": {"electrons_per_atom": 1.2, "centre_eV": -6.77, "lower_mark_eV": -8.3, "upper_mark_eV": -3.0}, "Ga 4p": {"electrons_per_atom": 2.4, "centre_eV": -2.53, "lower_mark_eV": -5.2, "upper_mark_eV": -0.6}}, "states_at_the_fermi_level_per_eV_per_atom": 0.59, "mean_states_per_eV_per_atom_in_ranges_from_the_fermi_level": {"−1.5 to 0 eV": 0.82, "−0.3 to 0 eV": 0.48, "0 to 0.3 eV": 0.59, "0 to 1.5 eV": 0.71}, "shares_at_the_fermi_level_percent": {"Co 3d": 38, "Y 4d": 32, "Ga 4p": 21, "Ga 4s": 1, "the rest": 8}, "states_at_the_fermi_level_per_eV_per_atom_of_its_element": {"Y 4d": 0.57, "Co 3d": 0.67, "Ga 4s": 0.015, "Ga 4p": 0.37}}, "structure": {"cell": {"a": 11.682, "b": 4.035, "c": 4.943, "beta": 104.69}, "sites": [["Y", "4i", 0.1156, 0, 0.3207], ["Co", "4i", 0.2121, 0, 0.8935], ["Ga", "4i", 0.4108, 0, 0.2046]], "relaxed_in": "r²SCAN", "starting_structure": "a calculated one from the Alexandria database"}, "ground_state": {"method": "r²SCAN", "program": "our DFT code", "energy_above_hull_meV_per_atom": 94, "magnetic_order": "antiferromagnetic"}, "notes_on_the_results": {"notes": ["Within 1.5 eV of the Fermi level the density of states, per eV and atom and averaged over about 0.1 eV, is highest (1.20) at −1.35 eV. Within 1.5 eV of the Fermi level it is lowest (0.45) at −0.15 eV.", "The remaining notes are on the crystal's structure and ground state.", "Another structure of this formula, one from the Materials Project in space group Pnma, lies 42 meV per atom below the crystal."]}, "run_times": {"this_property": ["Our DFT code, r²SCAN single point with density of states (12 atoms, 9×9×9 k-mesh, 17×17×17 k-mesh for the density of states, spin-polarised): 3.3 min on 16 vCPUs (AMD EPYC)."]}}